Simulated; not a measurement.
{"formula": "Dy2S3", "space_group": "Pnma", "property": "the band gap in LAK, TASK, mTASK or HLE17, semilocal stand-ins for a hybrid", "method": {"name": "a meta-GGA made for gaps, starting from the crystal as relaxed in r²SCAN", "program": "VASP 6.6.1", "settings": {"functional": "TASK"}, "run_in": "TASK", "in_general": "Each meta-GGA is self-consistent on the ground state's structure and magnetic order, without spin–orbit coupling. In our tests against measured gaps, mean errors for s–p semiconductors and wide-gap insulators were: TASK +0.1 and −0.5 eV, mTASK +0.4 and +0.5, LAK −0.2 and −2.4, HLE17 −0.3 and −1.7, and r²SCAN −0.6 and −2.5. All were low for oxides with empty d shells, and TASK averaged −0.7 in oxides and fluorides. VASP gives the levels, and our own scripts find the band edges. Any check in GPAW calls Libxc through a wrapper of our own for LAK and HLE17, and makes some of its PAW files afresh.", "caveats": ["Our PAW files hold the 4f electrons of Dy in the core, as those of a trivalent ion, so its 4f moments and levels are left out unless a method treats that shell by name."]}, "structure": {"cell": {"a": 7.303, "b": 3.876, "c": 15.158}, "sites": [["Dy", "4c", 0.1392, 0.25, 0.2049], ["Dy", "4c", 0.2661, 0.25, 0.9575], ["S", "4c", 0.0105, 0.25, 0.3927], ["S", "4c", 0.1521, 0.25, 0.7816], ["S", "4c", 0.377, 0.25, 0.5679]], "relaxed_in": "r²SCAN", "starting_structure": "a measured one from the Crystallography Open Database"}, "values": {"band_gap_in_TASK_in_eV": 1.65, "excess_of_the_least_direct_gap_over_the_band_gap_in_TASK_in_eV": 0.05}, "notes_on_the_results": {"notes": ["Band gap in TASK, by VASP, on the structure that r²SCAN gave: 1.65 eV, indirect, from a point near k = (0.4, 0, 0) to Γ. The least direct gap is 1.71 eV, at Γ. Here k is in the reciprocal axes of the conventional cell.", "Band gap in r²SCAN itself, by our DFT code in the ground state: 1.03 eV, indirect, from a point near k = (0.4, 0, 0) to Γ."]}, "run_times": {"this_calculation": ["VASP, TASK ground state and band-edge search (20 atoms, 24 k-points): 12 min on 16 vCPUs (AMD EPYC)."]}}